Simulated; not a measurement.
{"fragment": "Ru(cyclo[CCHCHCHCH])", "formula": "RuC5H4", "face": "Ru(10-15)", "about": "Part of a network of reactions for the thermal atomic layer deposition of Ru on itself. The slab was cut from the crystal at rev-vdW-DF2's lattice (a = 2.711, c = 4.276 Å), and is 7.2 Å thick, with its lowest 50% of atoms held. It has narrow (0001) terraces, between steps of both close-packed sorts. In rev-vdW-DF2's tests of this slab with Cl, CO and an adatom, a finer k-mesh than the energies' moved an energy of adsorption by up to 0.01 eV (0.6%), a wider cell (where the site was the same) by 0.01 eV (0.6%), and more held layers by 0.13 eV (7.0%), where the percentages are of those energies' mean size.", "method": "Plane-wave PAW DFT. rev-vdW-DF2 made the structures and vibrations, from starts that learned potentials proposed, and r²SCAN+rVV10, optB88-vdW and RPBE are single points on those structures. optB88-vdW is close kin to rev-vdW-DF2, so their agreement shows little, and RPBE has no dispersion, so it binds large fragments too weakly. A star marks what is adsorbed. Each fragment is alone in its cell on a clean face, where a film that grows is crowded and rough. Energies are electronic, with no zero-point energy unless they say so. The slab is Ru80, with its lowest 40 atoms held, in a cell of 1.35 nm² by 25 Å, with a dipole correction. Its k-mesh is 2×2 shifted for structures and 3×3 for energies, which are extrapolated from a Gaussian smearing of 0.2 eV. Each energy had a search for lower electronic states. rev-vdW-DF2's also tested for a magnet, and the other methods have spin only where it found one. Free molecules and solids were relaxed in rev-vdW-DF2 too, in cells and meshes of their own, and each method has one cutoff for them and the slab. Atoms count as bonded within 1.22 times the sum of their covalent radii plus 0.1 Å, and hollows of different stacking aren't told apart. Wavenumbers are with the slab held still, so by the reduced mass the stretch of a bond to one of its atoms is too low, by up to about half where that atom is much the lighter.", "search": "The learned potential PET-MAD relaxed 112 starts, which were made by docking it at random sites. It then tried 96 changes to the lowest. Another learned potential relaxed 144 more starts. DFT relaxed 5 of the proposed structures.", "known_errors": ["Against 9 binding energies of H, O and small molecules on Ru, Rh and Ir, derived from measurements, the mean absolute error was 0.33 eV (29% of the mean size) in rev-vdW-DF2, 0.49 (43%) in r²SCAN+rVV10, 0.33 (29%) in optB88-vdW and 0.29 (25%) in RPBE. In rev-vdW-DF2, all of them were too strong. RPBE's error is mostly that of NH₃ and two alkanes, which it binds too weakly or not at all. In rev-vdW-DF2, 7 differences between them of over 0.2 eV (0.61 on average) were 25% off, and 100% had the right sign. So rev-vdW-DF2 missed our pass mark (0.2 eV and 25%, with differences under 50% off and 85% right in sign). Trends between faces are barely tested. No measured case had a halogen, a precursor or a large ligand, or was on Mo or a compound.", "In all 26 whole reactions that were checked against tabulated enthalpies (of metal halides, carbonyls and RuO₄), all four methods put the way from the gaseous precursor to the film too far uphill, by a mean 1.6 to 1.9 eV a molecule (47% to 57% of the mean size). Their spread doesn't show this error, and how it's shared among the steps is unknown.", "A random 75 early fragments were searched again, about three times as hard and from another seed. In rev-vdW-DF2 that found a state over 0.1 eV lower (3% of a mean formation energy) in 6 of them, by at most 0.8 eV. The larger ones among them had had about 50 to 65 starts on PET-MAD, where later ones have 112."], "first_starts_that_became_something_else_on_PET-MAD": {"Ru(CHCHCHCHC)*": 2, "Ru(CHCHCHCH)C*": 1, "Ru(cyclo[CCHCCHCH])* + H*": 1, "Ru(CHCCHCHC)* + H*": 1}, "formation_energy_eV": {"reaction": "Ru(solid) + 5 CH4(g) → Ru(cyclo[CCHCHCHCH])* + 8 H2(g)", "rev-vdW-DF2": 4.14, "r²SCAN+rVV10": 4.62, "optB88-vdW": 4.22, "RPBE": 5.89, "range": "1.75 eV, 37% of their mean size (0.48 eV without RPBE)", "signs": "agree"}, "in_rev-vdW-DF2": {"bonded": "Ru to 5 Ru; C to 1 Ru (×5)", "bonds_to_the_slab_Å": {"Ru1–Ru(s)": [2.47, 2.47, 2.6, 2.6, 2.66], "C2–Ru(s)": [2.15], "C3–Ru(s)": [2.45], "C5–Ru(s)": [2.25], "C7–Ru(s)": [2.25], "C9–Ru(s)": [2.44]}, "own_bonds_Å": {"Ru1–C2": 2.07, "C2–C3": 1.47, "C3–C5": 1.43, "C5–C7": 1.46, "C2–C9": 1.47, "C7–C9": 1.43}, "bader_charge_e": -0.42, "bader_charges_e": {"Ru1": 0.15, "C2": -0.32, "C3": -0.11, "C5": -0.13, "C7": -0.13, "C9": -0.12}, "work_function_eV": {"clean": 4.87, "with_it": 4.49}, "d_band_centre_of_the_bonded_atoms_when_clean_eV": -1.42, "largest_move_of_a_slab_atom_Å": 0.08, "wavenumbers_cm-1": "84 108 114 184 191 257 267 277 343 562 591 710 730 765 785 833 836 945 980 1006 1038 1110 1222 1281 1319 1336 3064 3068 3078 3088", "poses_and_their_eV_above_it_on_the_structures_mesh": [["Ru to 5 Ru; C to 1 Ru (×5)", 0.0], ["Ru to 5 Ru; C to 1 Ru (×5)", 0.14], ["Ru to 5 Ru; C to 1 Ru", 0.33]], "structure_Å": "Ru1 0.00 0.00 0.54; C2 -1.87 -0.20 1.41; C3 -2.57 -1.45 1.73; H4 -2.07 -2.40 1.87; C5 -3.91 -1.16 2.15; H6 -4.54 -1.84 2.73; C7 -4.07 0.29 2.15; H8 -4.84 0.81 2.73; C9 -2.83 0.86 1.73; H10 -2.54 1.91 1.88; Ru(s) 0.07 -1.43 -1.47; Ru(s) -0.24 1.41 -1.47; Ru(s) -2.34 -0.25 -0.70; Ru(s) 2.27 -1.10 -0.11; Ru(s) 1.98 1.56 -0.12; Ru(s) -4.31 -1.84 0.05; Ru(s) -4.61 0.88 0.05"}, "notes_on_the_results": {"doubts": ["It has a ring that lies on the slab, and holds its Ru by only one carbon, so it's well on the way to splitting."]}, "run_times": ["a search for a fragment's poses with the learned potential PET-MAD (90 atoms): 710 s on 16 vCPUs (AMD EPYC).", "relaxations with a learned potential, and not DFT (90 atoms): 47 s on one shared H100.", "rev-vdW-DF2 relaxation of a slab, 6 runs (80 to 90 atoms): 45 to 603 s each on 16 vCPUs (AMD EPYC, Intel Xeon).", "rev-vdW-DF2 single point on a slab, with a search for lower electronic states, 3 runs (80 to 90 atoms): 31 to 522 s each on 16 vCPUs (AMD EPYC).", "r²SCAN+rVV10 single point on a slab, with a search for lower electronic states, 2 runs (80 to 90 atoms): 170 to 477 s each on 16 vCPUs (AMD EPYC, Intel Xeon).", "optB88-vdW single point on a slab, with a search for lower electronic states, 2 runs (80 to 90 atoms): 45 to 104 s each on 16 vCPUs (AMD EPYC, Intel Xeon).", "RPBE single point on a slab, with a search for lower electronic states, 2 runs (80 to 90 atoms): 39 to 63 s each on 16 vCPUs (AMD EPYC).", "rev-vdW-DF2 force constants of an adsorbate by finite differences in the DFT code, 2 runs (90 atoms): 734 to 1,531 s each on 16 vCPUs (AMD EPYC, Intel Xeon)."]}